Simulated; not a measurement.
{"molecule": "Si(NH2)(OMe)", "what": "The cross section and rate for the ionisation of amido(methoxo)silicon by electrons, with its polarisability, in the gas", "formula": "CH5NOSi", "ligands": {"NH2": "amido", "OMe": "methoxo"}, "about": "Each species is calculated as one molecule in vacuum, in its lowest form found. Molecules are chosen to fill series, and some have never been made.", "series": ["The ions of Si(OMe)X, in the gas", "The ions of Si(NH2)X, in the gas", "The ions of Si(NH2)₂₋ₙ(OMe)ₙ, in the gas", "The ions of Si(NH2)(OMe)ₙ, in the gas"], "method": {"structure": "The lowest form found of the neutral, a singlet, from starts that the learned potential OrbMol-v2 proposed. It was relaxed in ωB97X-D3(BJ), in PySCF.", "cross_section": "The binary-encounter-Bethe (BEB) model of Kim and Rudd (Phys. Rev. A 50, 3954), a formula with no fitted constant, on the binding and kinetic energies of Hartree–Fock orbitals from PySCF 2.15.1. Those are in def2-TZVP. The level with the largest share (95%) of the orbital that ωB97X-D3(BJ)'s ion lacks is moved to ωB97M-V's vertical ionisation energy, as is any that lies above that, and the others keep Hartree–Fock's energies, which are often too deep. The rates depend strongly on those levels, so they're rougher than the peak. It's the total over all the ions that a collision gives, but leaves out excitation followed by autoionisation. Orbitals of like energies are listed together. Atoms beyond Ne have that basis uncontracted, and SBKJC core potentials, after Huo and Kim (Chem. Phys. Lett. 319, 576). Ionisation from those cores is left out.", "on_G₀W₀'s_levels": "The same sum, on ωB97X-D3(BJ)'s orbitals in that basis, with their binding energies from PySCF's G₀W₀ (density-fitted, by analytic continuation), and with no level moved. Each estimates a band of the photoelectron spectrum, without spin–orbit coupling, though beyond about 20 eV a real band often breaks up into satellites. Levels that DFT puts deeper than 40 eV only keep DFT's energies, and are marked so. A level's make-up is Löwdin's, in the free atoms' orbitals.", "dipole_and_polarisability": "ωB97M-V without its VV10 term, in PySCF, with all electrons in x2c-TZVPPall and diffuse functions. The polarisability is the electronic part alone, from the dipole in small static fields."}, "checks_against_measurements": ["On 13 measured peak cross sections of main-group molecules (etchants, CO2 and halides of Si, Ga, Ge and Sn), BEB on Hartree–Fock's levels is off by a mean of 1.54 Å² (20.6%), and it misses the limits that were set beforehand (20% in values, 50% in their differences, and 85% of those with the right sign). Its mean signed error is -9.8%, and its largest is 3.71 Å². Its differences between related molecules are 38% off, and 10 of the 11 that are clearly not zero have the right sign. On those 13, BEB on G₀W₀'s levels is off by 22.7%, and misses the limits too. On 7 more (alcohols, oxides of nitrogen and C2H2), which are too few to judge, the two are off by 12.5% and 20.6%, or 16.1% and 19.5% with a rough value for SiMe4.", "The rates, and the cross sections away from the peak, aren't checked.", "On 240 measured photoelectron bands up to 20 eV, of 50 small closed-shell molecules with no metal (matched in order), G₀W₀ is off by a mean of 0.24 eV (1.6%) and at most 1.0 eV, which passes the limit of 3% that was set beforehand. On 58 measured first bands of closed shells, many with heavy atoms, G₀W₀ is off by a mean of 0.15 eV (1.3%) and at most 0.5 eV, which passes the limit of 3% that was set beforehand. Radicals' aren't checked.", "On 16 measured polarisabilities (of hydrides, halides, three metallocenes and OsO4), ωB97M-V is off by a mean of 0.31 Å³ (3.6%), which passes the limit of 6% that was set beforehand, as do its trends. It had no case like this one, so this counts as unchecked."], "vertical_ionisation_energy_eV": {"ωB97M-V": 8.93, "PBE0-D3(BJ)": 8.75, "r²SCAN-D4": 8.61, "B2GP-PLYP-D3(BJ)": 8.81, "CCSD(T)": 8.95}, "Hartree–Fock_orbitals_[binding_eV,kinetic_eV,electrons]": [[9.1, 20.6, 2, "moved to the ionisation energy"], [11.2, 43.1, 2], [12.8, 43.4, 2], [13.3, 44.4, 2], [15.8, 48.3, 2], [17.1, 35.4, 4], [18.1, 34.8, 2], [19.2, 37.1, 2], [25.2, 41.4, 2], [30.9, 49.0, 2], [36.6, 68.7, 2], [306.8, 436.0, 2], [422.9, 601.8, 2], [559.1, 794.4, 2]], "BEB_cross_section_Å²": {"10 eV": 0.24, "12 eV": 0.75, "15 eV": 1.79, "20 eV": 3.72, "30 eV": 6.77, "50 eV": 9.32, "70 eV": 9.89, "100 eV": 9.66, "200 eV": 7.71, "500 eV": 4.55, "1000 eV": 2.76}, "its_peak": {"eV": 75, "Å²": 9.9}, "BEB_rate_coefficient_for_Maxwellian_electrons_m³_per_s": {"kT = 2 eV": {"value": 3.7e-16, "with_the_methods'_highest_and_lowest_ionisation_energies": [3.7e-16, 4.5e-16]}, "kT = 3 eV": {"value": 2.5e-15, "with_the_methods'_highest_and_lowest_ionisation_energies": [2.5e-15, 2.9e-15]}, "kT = 5 eV": {"value": 1.5e-14, "with_the_methods'_highest_and_lowest_ionisation_energies": [1.4e-14, 1.6e-14]}, "kT = 10 eV": {"value": 7e-14, "with_the_methods'_highest_and_lowest_ionisation_energies": [7e-14, 7.3e-14]}}, "on_G₀W₀'s_levels": {"G₀W₀_levels_[binding_eV,kinetic_eV,electrons,make-up]": [[9.0, 25.3, 2, "41% Si 3s, 32% Si 3p"], [10.3, 47.5, 2, "63% N 2p, 27% O 2p"], [11.7, 41.8, 2, "38% O 2p, 26% N 2p"], [12.2, 45.8, 2, "45% O 2p, 20% H 1s"], [14.7, 49.4, 2, "34% O 2p, 26% N 2p"], [15.8, 33.9, 4, "40% C 2p, 22% O 2p"], [17.1, 35.0, 2, "63% N 2p, 28% H 1s"], [17.7, 36.6, 2, "28% O 2p, 23% N 2p"], [22.6, 43.0, 2, "37% C 2s, 30% H 1s"], [26.9, 49.7, 2, "61% N 2s, 25% H 1s"], [31.1, 68.7, 2, "65% O 2s"], [280.7, 435.6, 2, "99% C 1s", "DFT's"], [391.7, 601.3, 2, "100% N 1s", "DFT's"], [522.8, 793.8, 2, "100% O 1s", "DFT's"]], "BEB_cross_section_Å²": {"10 eV": 0.193, "12 eV": 0.776, "15 eV": 1.99, "20 eV": 4.29, "30 eV": 7.64, "50 eV": 10.4, "70 eV": 10.9, "100 eV": 10.6, "200 eV": 8.46, "500 eV": 4.97, "1000 eV": 3.01}, "its_peak": {"eV": 74, "Å²": 11.0}, "BEB_rate_coefficient_for_Maxwellian_electrons_m³_per_s": {"kT = 2 eV": 3.9e-16, "kT = 3 eV": 2.8e-15, "kT = 5 eV": 1.6e-14, "kT = 10 eV": 7.9e-14}, "agreement": "Its first level, at 9.01 eV, is 1% above ωB97M-V's vertical ionisation energy. Its peak is 11% above that on Hartree–Fock's levels, and its rate at kT = 3 eV is 10% above theirs."}, "in_ωB97M-V": {"dipole_moment_D": 0.64, "mean_polarisability_Å³": 8.72}, "atoms_in_ωB97X-D3(BJ)_Å": "Si 0.000 0.000 0.000; N -1.369 -0.898 0.481; H -1.944 -1.440 -0.148; H -1.681 -0.934 1.438; C 0.893 0.130 -2.542; O -0.053 -0.374 -1.617; H 1.413 -0.704 -3.020; H 1.635 0.776 -2.057; H 0.375 0.708 -3.312", "run_times": ["ωB97X-D3(BJ) relaxations of a neutral species, with its vibrations, and its single points in four functionals and with spin–orbit coupling, and its ions at that structure, its Hartree–Fock orbitals and its dipole in small fields, in PySCF (9 atoms): 275 s on 4 vCPUs (AMD EPYC).", "ωB97X-D3(BJ) single points of a neutral and its cation, with the neutral's Hartree–Fock orbitals and G0W0 levels, in PySCF (9 atoms): 38 s on 4 vCPUs (AMD EPYC)."]}